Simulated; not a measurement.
{"formula": "ScAg2Zn10", "space_group": "Fmmm", "property": "relaxed structure and formation energy", "method": {"name": "r²SCAN", "program": "dft", "known_error": "On alloys and other crystals with few anions or none in our tests, it missed measured formation enthalpies by 0.05 eV per atom and volumes by 1.5% on average. Its competing phases and elements may have used any of our builds. Put on one zero, their energies agreed within 0.13 meV per atom in nine of ten, but about one magnetic run in fifty ended in another state."}, "notes": ["A learned potential took the relaxation's first steps, and DFT finished it. No distortion of lower symmetry was looked for, except any that an order of spins or orbitals brings, so the crystal may be unstable against one.", "The hull is built from a list of measured and predicted phases of these elements, in the same method. Most of those were relaxed by a learned potential and then loosely by DFT, which in a few left the potential's cell as it was.", "In our tests the cohesive energies of 22 transition metals missed by 0.4 eV per atom on average, and a compound carries its elements' errors in proportion.", "The states at the Fermi level are averaged over about 0.1 eV.", "A label such as Zn1 counts that element's sites, in the structure's order.", "The formation energy is relative to hcp Sc (ferromagnetic in r²SCAN, unlike the real metal; the moments lower that metal by about 40 meV per Sc atom), fcc Ag and hcp Zn.", "Our list of phases has no other structure of this formula, so none was compared."], "structure": {"cell": {"a": 5.274, "b": 12.177, "c": 12.589}, "sites": [["Sc", "4a", 0, 0, 0], ["Ag", "8d", 0.25, 0, 0.25], ["Zn", "8e", 0.25, 0.25, 0], ["Zn", "16m", 0, 0.1073, 0.3971], ["Zn", "16m", 0, 0.1797, 0.1726]], "relaxed_in": "r²SCAN", "before_relaxation": {"source": "a calculated one from the Alexandria database", "space_group": "Fmmm", "cell": {"a": 5.4, "b": 12.276, "c": 12.744}, "sites": [["Sc", "4a", 0, 0, 0], ["Ag", "8d", 0.25, 0, 0.25], ["Zn", "8e", 0.25, 0.25, 0], ["Zn", "16m", 0, 0.1072, 0.3973], ["Zn", "16m", 0, 0.1796, 0.1719]]}}, "values": {"formation_energy_eV_per_atom": -0.106, "energy_above_hull_meV_per_atom": 61, "cohesive_energy_eV_per_atom": 1.99, "band_gap_eV": 0.0, "states_at_fermi_level_per_eV_per_atom": 0.39, "unenhanced_sommerfeld_coefficient_mJ_per_K2_per_mol_of_atoms": 0.91, "density_g_per_cm3": 7.51, "volume_Å3_per_atom": 15.55, "magnetic_order": "none", "dimensions_of_bonding": 3, "is_polar": false, "nearest_neighbours_Å": {"Zn–Zn": 2.54, "Ag–Zn": 2.62, "Sc–Zn": 3.08}, "neighbours": {"Sc": "16 Zn (4 at 3.08, 8 at 3.22 and 4 at 3.32 Å) and 4 Ag at 3.41 Å", "Ag": "8 Zn (4 at 2.62 and 4 at 2.73 Å), 2 Ag at 2.64 Å and 2 Sc at 3.41 Å [icosahedron]", "Zn1": "10 Zn (4 at 2.54, 2 at 2.64 and 4 at 2.68 Å) and 2 Sc at 3.32 Å [icosahedron]", "Zn2": "8 Zn at 2.54 to 2.96 Å, 2 Ag at 2.62 Å and 2 Sc at 3.22 Å", "Zn3": "9 Zn at 2.59 to 3.14 Å, 2 Ag at 2.73 Å and 1 Sc at 3.08 Å"}, "lowest_mixture_of_other_formulas": [{"formula": "Sc2Zn17", "space_group": "R-3m", "share_of_atoms": 0.731, "formation_energy_eV_per_atom": -0.212, "structure_is_by_analogy": true}, {"formula": "Ag2Zn", "space_group": "P-62m", "share_of_atoms": 0.144, "formation_energy_eV_per_atom": -0.038, "structure_is_from": "Alexandria"}, {"formula": "Ag6Zn7", "space_group": "R-3m", "share_of_atoms": 0.125, "formation_energy_eV_per_atom": -0.052, "structure_is_from": "Alexandria"}], "energy_above_that_mixture_meV_per_atom": 61}, "notes_on_the_results": {"notes": ["No lower state came from starting with parallel or opposed spins."]}, "run_times": {"relaxation_and_ground_state": ["The learned potential PET-MAD, first guess at the structure, which DFT may not use (13 atoms): 14 s on 4 vCPUs (Intel Xeon).", "r²SCAN single point, 6 runs (13 atoms): from 15 s (160 k-points, light settings) to 26 s (160 k-points, spin-polarised, light settings) on 4 vCPUs (AMD EPYC), summing to 2.1 min.", "r²SCAN single point, 5 runs: from 18 s (26 atoms, 80 k-points, spin-polarised, light settings) to 34 s (26 atoms, 96 k-points, spin-polarised, light settings) on 16 vCPUs, summing to 2.1 min.", "r²SCAN relaxation, 2 runs (13 atoms): 13 s (180 k-points, 6 steps) and 19 s (500 k-points, 5 steps) on 16 vCPUs (AMD EPYC).", "r²SCAN single point with band energies (13 atoms, 256 k-points, bands at 223 k-points): 20 s on 16 vCPUs (AMD EPYC).", "Together these used 56 vCPU-minutes."]}}